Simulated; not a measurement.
{"formula": "Y5NiS4", "space_group": "C2/m", "property": "relaxed structure and formation energy", "method": {"name": "r²SCAN", "program": "dft", "known_error": "On compounds other than oxides and halides in our tests, it missed measured formation enthalpies by 0.06 eV per atom and volumes by 1.6% on average. Its competing phases and elements may have used any of our builds. Put on one zero, their energies agreed within 0.13 meV per atom in nine of ten, but about one magnetic run in fifty ended in another state."}, "notes": ["A learned potential took the relaxation's first steps, and DFT finished it. No distortion of lower symmetry was looked for, except any that an order of spins or orbitals brings, so the crystal may be unstable against one.", "The hull is built from a list of measured and predicted phases of these elements, in the same method. Most of those were relaxed by a learned potential and then loosely by DFT, which in a few left the potential's cell as it was.", "In our tests the cohesive energies of 22 transition metals missed by 0.4 eV per atom on average, and a compound carries its elements' errors in proportion.", "The states at the Fermi level are averaged over about 0.1 eV.", "A label such as Y1 counts that element's sites, in the structure's order.", "Our list of phases has no other structure of this formula, so none was compared."], "values": {"formation_energy_eV_per_atom": -1.888, "energy_above_hull_meV_per_atom": 22, "cohesive_energy_eV_per_atom": 5.6, "band_gap_eV": 0.0, "states_at_fermi_level_per_eV_per_atom": 0.5, "unenhanced_sommerfeld_coefficient_mJ_per_K2_per_mol_of_atoms": 1.17, "density_g_per_cm3": 4.88, "volume_Å3_per_atom": 21.48, "magnetic_order": "none", "dimensions_of_bonding": 3, "is_polar": false, "nearest_neighbours_Å": {"Y–Ni": 2.69, "Y–S": 2.75}, "neighbours": {"Y1": "6 S (4 at 2.75 and 2 at 2.76 Å) [YS₆ octahedron]", "Y2": "1 Ni at 2.72 Å and 5 S (2 at 2.79 and 3 at 2.80 Å)", "Y3": "2 Ni at 2.69 Å and 4 S (1 at 2.83, 2 at 2.84 and 1 at 2.87 Å)", "Ni": "6 Y (4 at 2.69 and 2 at 2.72 Å) [octahedron]", "S1": "6 Y at 2.76 to 2.84 Å", "S2": "6 Y (2 at 2.75, 3 at 2.80 and 1 at 2.87 Å)"}, "shortest_distances_of_other_pairs_Å": {"Y–Y": 3.77, "Ni–Ni": 3.85}, "lowest_mixture_of_other_formulas": [{"formula": "Y6NiS5", "space_group": "C2/m", "share_of_atoms": 0.96, "formation_energy_eV_per_atom": -1.974, "structure_is_from": "Alexandria"}, {"formula": "YNi", "space_group": "Pnma", "share_of_atoms": 0.04, "formation_energy_eV_per_atom": -0.374, "structure_is_from": "the Materials Project"}], "energy_above_that_mixture_meV_per_atom": 22}, "structure": {"cell": {"a": 13.22, "b": 3.853, "c": 9.738, "beta": 119.99}, "sites": [["Y", "2a", 0, 0, 0], ["Y", "4i", 0.1946, 0, 0.7914], ["Y", "4i", 0.4057, 0, 0.5945], ["Ni", "2c", 0, 0, 0.5], ["S", "4i", 0.196, 0, 0.2976], ["S", "4i", 0.396, 0, 0.0904]], "relaxed_in": "r²SCAN", "before_relaxation": {"source": "a calculated one from the Alexandria database", "space_group": "C2/m", "cell": {"a": 13.243, "b": 3.867, "c": 9.739, "beta": 120.05}, "sites": [["Y", "2a", 0, 0, 0], ["Y", "4i", 0.1961, 0, 0.7946], ["Y", "4i", 0.4043, 0, 0.5965], ["Ni", "2c", 0, 0, 0.5], ["S", "4i", 0.1974, 0, 0.2984], ["S", "4i", 0.3968, 0, 0.0923]]}}, "notes_on_the_results": {"notes": ["Through its 6 S, Y1 shares edges with 12 Y, and corners with 6 Y (Y–S–Y 175 to 177°). Through its 5 S, Y2 shares edges with 8 Y, and corners with 9 Y (Y–S–Y 85 to 177°). Through its 4 S, Y3 shares edges with 5 Y, and corners with 10 Y (Y–S–Y 85 to 177°). That count leaves out Ni.", "The formation energy is relative to hcp Y (ferromagnetic in r²SCAN, unlike the real metal; the moments lower that metal by about 40 meV per Y atom), ferromagnetic fcc Ni and orthorhombic S₈.", "The relaxed crystal is itself among the listed phases, one from Alexandria.", "No lower state came from starting with parallel or opposed spins."]}, "run_times": {"relaxation_and_ground_state": ["The learned potential PET-OMat, first guess at the structure, which DFT may not use (10 atoms): 8 s on 4 vCPUs (Intel Xeon).", "r²SCAN single point, 7 runs (10 atoms): from 9 s (144 k-points, light settings) to 95 s (144 k-points, spin-polarised, light settings) on 4 vCPUs, summing to 3.5 min.", "r²SCAN single point, 4 runs (spin-polarised, light settings): from 13 s (20 atoms, 80 k-points) to 35 s (10 atoms, 144 k-points) on 16 vCPUs, summing to 78 s.", "r²SCAN single point (20 atoms, 72 k-points, spin-polarised, light settings): 4 s on one H100 GPU.", "r²SCAN relaxation (10 atoms, 200 k-points, 5 steps): 55 s on 4 vCPUs (Intel Xeon Platinum 8488C).", "r²SCAN single point with band energies (10 atoms, 216 k-points, bands at 283 k-points): 31 s on 4 vCPUs (AMD EPYC).", "Together these used 41 vCPU-minutes and 4 s of an H100."]}}